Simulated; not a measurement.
{"formula": "Tl2TiCl5", "space_group": "Pmmm", "property": "magnetic ground state among collinear orders", "method": {"name": "r²SCAN+U+rVV10 (U = 1.4 eV on Ti)", "program": "dft", "known_error": "On oxides and halides with a U in our tests, it told rightly whether a magnet has a net moment or is an antiferromagnet in 158 of 184, missed measured ordered moments by 0.3 μB on average, and gave an order to 10 of 11 that really have none. Its competing phases and elements may have used any of our builds. Put on one zero, their energies agreed within 0.13 meV per atom in nine of ten, but about one magnetic run in fifty ended in another state."}, "notes": ["The moments are spins alone, and a site's is that within a sphere whose radius is about 0.4 of its atom's shortest bond.", "The values with spin–orbit coupling rest on a further run, with no atom moved and the spins started along c. All the others leave it out.", "In our tests on five chlorides and bromides, the gap in r²SCAN with a U was up to 1.5 eV too narrow.", "A U can give moments to a compound with one d electron that really has none, as it does the metal SrVO₃, and VO₂, whose ions really pair.", "With a U, an order of the d orbitals can distort a crystal far more than it really does."], "caution": "Some of these results are doubtful; see the notes after them.", "values": {"magnetic_order": "antiferromagnetic", "kind_of_order_is_decided_in_this_method": true, "net_moment_μB_per_formula_unit": 0.0, "site_moments_μB": {"Ti": [0.82, -0.82]}, "with_spin_orbit": {"sizes_of_spin_moments_μB": {"Ti": 0.82}}, "without_it_on_the_same_k_points": {"sizes_of_spin_moments_μB": {"Ti": 0.82}}, "list_of_orders": [{"order": "the ground state's order (spins opposed in all of the Ti–Ti pairs at 4.84 Å, all at 6.89 Å and all at 6.95 Å)", "energy_meV_per_magnetic_atom": -11.7}, {"order": "spins opposed in all of the Ti–Ti pairs at 4.84 Å, none at 6.89 Å and all at 6.95 Å", "energy_meV_per_magnetic_atom": -11.7}, {"order": "spins opposed in all of the Ti–Ti pairs at 4.84 Å, all at 6.89 Å and none at 6.95 Å", "energy_meV_per_magnetic_atom": -11.5}, {"order": "spins opposed in all of the Ti–Ti pairs at 4.84 Å, none at 6.89 Å and none at 6.95 Å", "energy_meV_per_magnetic_atom": -11.4}, {"order": "parallel spins", "energy_meV_per_magnetic_atom": 0}]}, "structure": {"cell": {"a": 4.826, "b": 6.893, "c": 6.955}, "sites": [["Tl", "1a", 0, 0, 0], ["Tl", "1g", 0, 0.5, 0.5], ["Ti", "1d", 0.5, 0, 0.5], ["Cl", "1c", 0, 0, 0.5], ["Cl", "4v", 0.5, 0.2448, 0.2533]], "relaxed_in": "r²SCAN+U+rVV10 (U = 1.4 eV on Ti)", "starting_structure": "a calculated one, made by putting other elements into a structure from the Materials Project or the Crystallography Open Database and relaxing it with the learned potential PET-OMat"}, "ground_state": {"method": "r²SCAN+U+rVV10", "program": "dft", "energy_above_hull_meV_per_atom": 35}, "notes_on_the_results": {"notes": ["By their coarse meshes of k-points, the list's energies can be several meV off.", "The crystal's structure is within 0.1 Å of space group P4/mmm.", "The crystal's relaxation began in space group P4/mmm with 8 atoms in the primitive cell, and didn't keep that symmetry.", "Spins are opposed in all of the Ti–Ti pairs at 4.83 Å. The spins form alternating (111) layers, 3.4 Å apart. The pairs that Cl bridges at over 140° are Ti–Cl–Ti at 4.83 Å (180°), all opposed.", "This is the lowest state found from nine collinear starts. The list's distances and energies, per Ti, are from rougher runs with fewer k-points, on the structure relaxed from parallel spins. With the two compared states relaxed and with the full k-points, this state lies 12.0 meV per Ti below parallel spins. The list leaves out further states, from −0.3 up.", "The electrons with a U may settle in several states, and this is the lowest that a search found in this cell. The orbitals with a U have less symmetry than the starting structure, and the atoms were free to follow. A run that starts from free atoms' orbitals, with high parallel spins, ends instead in a metal. That lies 29 meV per atom above the lowest state that a search of the orbitals finds, with both on a starting guess that a learned potential had relaxed and DFT hadn't."]}}